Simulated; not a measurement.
{"formula": "K3CdF7", "space_group": "Cm", "property": "refractive index and optical absorption", "method": {"name": "r²SCAN by independent particles, moved to HSE06's gap, without excitons, local fields, phonons or spin–orbit coupling", "program": "dft", "known_error": "We have no test on magnets, and in our tests on 54 other crystals with direct gaps over 1.2 eV, it missed the refractive index measured below the gap by 3% on average."}, "notes": ["The onsets share the error of HSE06's gap. We have no test on such magnets, and in our tests on 44 magnetic insulators of 3d metals HSE06 missed the measured gap by 0.7 eV on average.", "Coordinates of k are in the reciprocal axes of the conventional cell.", "The remaining notes are on the crystal's structure and ground state.", "Where the moments lie on non-metals, the gap in r²SCAN can be far narrower than a hybrid functional's.", "r²SCAN can choose the wrong magnetic order, or give one to a crystal that really has none."], "caution": "Some of these results are doubtful; see the notes after them.", "structure": {"cell": {"a": 8.762, "b": 9.276, "c": 6.479, "beta": 129.86}, "sites": [["K", "2a", 0, 0, 0], ["K", "4b", 0.0048, 0.2763, 0.5668], ["Cd", "2a", 0.577, 0, 0.1447], ["F", "2a", 0.3861, 0, 0.2434], ["F", "2a", 0.6564, 0, 0.8944], ["F", "2a", 0.8833, 0, 0.5209], ["F", "4b", 0.1096, 0.2464, 0.2581], ["F", "4b", 0.3938, 0.2133, 0.876]], "relaxed_in": "r²SCAN", "starting_structure": "a calculated one from the Alexandria database"}, "values": {"refractive_index_at_long_wavelengths": 1.45, "electronic_permittivity": 2.11, "refractive_index_at_589_nm": 1.48, "refractive_index_at_589_nm_by_polarisation": {"at 10° from a": 1.39, "along b": 1.39, "at 50° from c": 1.65}, "birefringence_at_long_wavelengths": 0.213, "birefringence_at_589_nm": 0.258, "abbe_number": null, "onset_of_direct_absorption_at_1_per_μm_eV": 2.74, "onset_above_band_gap_eV": 0.03, "onset_of_direct_absorption_at_10_per_μm_eV": 4.67, "direct_absorption_at_589_nm_per_μm": 0, "efficiency_of_an_ideal_solar_cell_0.5_μm_thick_by_direct_absorption_percent": 3.7}, "ground_state": {"method": "r²SCAN", "program": "dft", "energy_above_hull_meV_per_atom": 68, "magnetic_order": "antiferromagnetic"}, "notes_on_the_results": {"notes": ["Every transition is moved up by 1.78 eV, which makes the least direct gap 2.74 eV, as in HSE06. The band gap in HSE06 is 2.71 eV, and without phonons nothing is absorbed between the two.", "The transition across r²SCAN's least direct gap, at the zone-boundary point k = (0.5, 0.5, 0), is forbidden or nearly so: its Kane energy 2|p|²/m is under 0.01 eV. No transition at that point up to 3.0 eV higher has a mean Kane energy of 1 eV.", "The polarisations' onsets lie close together: their spread, from where one reaches 1 per μm to where all do, is 0.06 eV.", "Up to 10 eV, the mean ε₂, smoothed by 0.1 eV, has 5 peaks, of which the lowest in energy and the most prominent are 0.34 at 3.3 eV, 1.3 at 4.7 eV, 4.3 at 5.4 eV and 0.58 at 9.1 eV.", "The mean index rises by 0.0330 from 656 to 486 nm, for an Abbe number of 14.6, which doesn't count, since the crystal absorbs at or near those wavelengths.", "Sunlight (AM1.5G) offers 3.9 mA/cm² above the band gap of 2.71 eV, of which a film 500 nm thick on a mirror, with no reflection at its front, absorbs 1.7. With only the radiative loss of a perfect absorber with that gap, a film's efficiency would be 3.7%. That is as uncertain as the absorption near the edge.", "The shift exceeds the gap that it corrects, so the strength of the absorption near the edge is uncertain. Where that absorption is strong, the index is uncertain too, even at long wavelengths. In a magnet one shift for all transitions is crude, and those within an ion's own shell, which colour many such crystals, are missing.", "The remaining notes are on the crystal's structure and ground state.", "In rougher runs, whose k-points may differ, another magnetic order lies only 2.3 meV per magnetic atom above the one that is given, and has a gap in r²SCAN that is about 0.3 eV narrower."]}, "run_times": {"this_property": ["HSE06 single point with band energies (11 atoms, 36 k-points, bands at 5 k-points, spin-polarised): 41 s on 16 vCPUs (Intel Xeon).", "r²SCAN single point with independent-particle optics (11 atoms, 192 k-points, 96-point k-mesh for the optics, 89 bands, k·p interpolation between the k-points, spin-polarised): 70 s on 16 vCPUs (Intel Xeon).", "r²SCAN single point with independent-particle optics (11 atoms, 192 k-points, 1 k-point for the optics, 16 empty bands, spin-polarised): 68 s on 16 vCPUs (Intel Xeon).", "Together these used 48 vCPU-minutes."]}}